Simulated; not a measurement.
{"formula": "MgMnF4", "space_group": "C2/c", "property": "magnetic ground state among collinear orders", "method": {"name": "r²SCAN+U (U = 1.7 eV on Mn)", "program": "dft", "known_error": "On oxides and halides with a U in our tests, it told rightly whether a magnet has a net moment or is an antiferromagnet in 158 of 184, missed measured ordered moments by 0.3 μB on average, and gave an order to 10 of 11 that really have none. Its competing phases and elements may have used any of our builds. Put on one zero, their energies agreed within 0.13 meV per atom in nine of ten, but about one magnetic run in fifty ended in another state."}, "notes": ["The moments are spins alone, and a site's is that within a sphere whose radius is about 0.4 of its atom's shortest bond.", "A label such as F1 counts that element's sites, in the structure's order.", "In our tests on five chlorides and bromides, the gap in r²SCAN with a U was up to 1.5 eV too narrow. We have tested no fluoride, whose gap may be several eV too narrow."], "caution": "Some of these results are doubtful; see the notes after them.", "structure": {"cell": {"a": 6.903, "b": 10.793, "c": 4.961, "beta": 132.11}, "sites": [["Mg", "4e", 0, 0.0874, 0.25], ["Mn", "4e", 0, 0.6497, 0.25], ["F", "8f", 0.1708, 0.206, 0.1705], ["F", "8f", 0.2359, 0.039, 0.7742]], "relaxed_in": "r²SCAN+U (U = 1.7 eV on Mn)", "starting_structure": "a calculated one from the Alexandria database"}, "values": {"magnetic_order": "antiferromagnetic", "kind_of_order_is_decided_in_this_method": false, "net_moment_μB_per_formula_unit": 0.0, "site_moments_μB": {"Mn": [4.28, -4.28], "F1": [0.05, -0.05]}, "list_of_orders": [{"order": "the ground state's order (spins opposed in none of the Mn–Mn pairs at 3.36 Å, all at 4.07 Å and all at 6.41 Å)", "energy_meV_per_magnetic_atom": -0.4}, {"order": "spins opposed in none of the Mn–Mn pairs at 3.36 Å, half at 4.07 Å and half at 6.41 Å", "energy_meV_per_magnetic_atom": -0.3}, {"order": "parallel spins", "energy_meV_per_magnetic_atom": 0}, {"order": "spins opposed in half of the Mn–Mn pairs at 3.36 Å, all at 4.07 Å and half at 6.41 Å", "energy_meV_per_magnetic_atom": 0.6}, {"order": "spins opposed in all of the Mn–Mn pairs at 3.36 Å, all at 4.07 Å and none at 6.41 Å", "energy_meV_per_magnetic_atom": 1.6}]}, "ground_state": {"method": "r²SCAN+U", "program": "dft", "energy_above_hull_meV_per_atom": 38}, "notes_on_the_results": {"notes": ["By their coarse meshes of k-points, the list's energies can be several meV off.", "Another structure of this formula, one from Alexandria in space group P2_1/c, lies 31 meV per atom below the crystal.", "The magnetic order is undecided, since the lowest states are too close to rank with confidence. One of them has a net moment of 5.0 μB per formula unit, and the values are for another. Spins are parallel out to 3.36 Å, and opposed in all of the Mn–Mn pairs at 4.07 Å and in none at 4.96 Å. The spins form alternating (1 0 −1) layers, 2.5 Å apart.", "This is the lowest state found from 11 collinear starts. The list's distances and energies, per Mn, are from rougher runs with fewer k-points, on the structure relaxed from parallel spins. With the full k-points, and relaxed only where that promised a gain, this state lies 0.4 meV per Mn below parallel spins. Relaxing this order promised next to no gain, so its structure is the one to which the parallel start relaxed. The gap depends on the order: in r²SCAN+U and on the same k-points, another state, with a net moment of 5.0 μB per formula unit, has a gap that is 0.34 eV narrower. In the rougher runs, an opposed order at +1.6 meV per Mn has a gap in r²SCAN+U that is 0.55 eV wider than parallel spins'. The list leaves out further states, from +0.8 up."]}}